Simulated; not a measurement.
{"formula": "Y4PNS2", "space_group": "P2/m", "property": "orbital make-up of the electronic states", "method": {"name": "r²SCAN, with Löwdin's projections of the states", "program": "our DFT code", "known_error": "In our tests on 61 crystals, our DFT code and VASP agreed within 0.05 eV on a centre and 1 point on a share nine times in ten, but another choice of orbitals often changes a share by 10 to 60% of itself, and typically moves a centre by 0.1 eV, or by 0.3 for an early metal's d and 0.7 for a metal's p."}, "notes": ["Our DFT code projects the states on free atoms' orbitals, made orthogonal by Löwdin's method, and our own script averages over energy, so counts and shares are approximate.", "A shell's centre is the mean energy of the middle 80% of its filled states, over all its element's atoms, and its marks are the means around their 10% and 90% points. Its count includes its share of the bonds, so a formally empty shell has one too.", "What a shell has below the lowest energy that is counted, as in the 2s bands of N, O and F, is left out, so its count can be short.", "Energies are from the Fermi level, and states are counted down to −12 eV. A shell may have gaps between its marks, so its centre is a mean and needn't be a level. Weight in a distant band can pull a mark far out, and the centre too.", "Densities of states are of both spins, and are converged to about 5%, except beside narrow peaks and in dips. Those at the Fermi level are averaged over about 0.1 eV, so beside a steep edge they take in its tail.", "The rest of the states lies in shells that aren't named, such as most elements' outer s, or in no orbital, as between the atoms. Most metals' empty p shells aren't projected on, so their neighbours' counts and shares take in part of that weight.", "The d shell of Y is wide enough to take in part of the neighbours' states, so its weight in the filled states and at the Fermi level can be too high."], "values": {"filled_shells": {"Y 4d": {"electrons_per_atom": 1.8, "centre_eV": -3.56, "lower_mark_eV": -6.8, "upper_mark_eV": -0.4}, "P 3p": {"electrons_per_atom": 3.9, "centre_eV": -3.42, "lower_mark_eV": -4.8, "upper_mark_eV": -2.7}, "N 2p": {"electrons_per_atom": 4.2, "centre_eV": -3.63, "lower_mark_eV": -4.4, "upper_mark_eV": -3.1}, "S 3p": {"electrons_per_atom": 4.7, "centre_eV": -4.96, "lower_mark_eV": -6.1, "upper_mark_eV": -3.4}}, "states_at_the_fermi_level_per_eV_per_atom": 0.29, "mean_states_per_eV_per_atom_in_ranges_from_the_fermi_level": {"−1.5 to 0 eV": 0.17, "−0.3 to 0 eV": 0.29, "0 to 0.3 eV": 0.27, "0 to 1.5 eV": 0.39}, "shares_at_the_fermi_level_percent": {"Y 4d": 83, "S 3p": 6, "P 3p": 3, "N 2p": 2, "the rest": 6}, "states_at_the_fermi_level_per_eV_per_atom_of_its_element": {"Y 4d": 0.48, "P 3p": 0.074, "N 2p": 0.054, "S 3p": 0.067}}, "structure": {"cell": {"a": 6.621, "b": 3.8, "c": 6.721, "beta": 109.02}, "sites": [["Y", "2m", 0.278, 0, 0.7823], ["Y", "2n", 0.2639, 0.5, 0.2275], ["P", "1a", 0, 0, 0], ["N", "1e", 0.5, 0.5, 0], ["S", "1f", 0, 0.5, 0.5], ["S", "1g", 0.5, 0, 0.5]], "relaxed_in": "r²SCAN", "starting_structure": "a calculated one from the Alexandria database"}, "ground_state": {"method": "r²SCAN", "program": "our DFT code", "energy_above_hull_meV_per_atom": 80, "magnetic_order": "none"}, "notes_on_the_results": {"notes": ["Within 1.5 eV of the Fermi level the density of states, per eV and atom and averaged over about 0.1 eV, is highest (0.58) at +1.35 eV. Within 1.5 eV of the Fermi level it is lowest (0.024) at the lower end of that range."]}, "run_times": {"this_property": ["Our DFT code, r²SCAN single point with density of states (8 atoms, 324 k-points, 2,057-point k-mesh for the density of states): 23 s on 16 vCPUs (AMD EPYC)."]}}